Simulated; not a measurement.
{"what": "The least recoil energy that knocks OH off a surface, as in sputtering and in the ion step of plasma atomic layer etching", "surface": "aminated monoclinic HfO₂(001), with 3.8 bridging NH₂ and 3.8 bridging OH per nm²", "kick": "It's given to the group OH, led by its O, along the outward normal. All its atoms get the same velocity, whereas a real collision usually hits one. Of a recoil of the O alone, only 94% would be the motion of the group as a whole, so its threshold could be quite different.", "series": "Other records change the material, its ending, the modifier, its coverage, the kicked atoms or the angle.", "method": "Born–Oppenheimer molecular dynamics in plane-wave PAW DFT, with r²SCAN in VASP, a cutoff of 400 eV and no dipole correction. It has Γ alone, Gaussian smearing of 0.08 eV, whose free energy it follows, and the PAW files H, Hf_pv, N and O.", "search": "The kicked atoms are given one common velocity, and the rest start still, at 0 K. Velocity Verlet moves them on VASP's forces, with no thermostat and a time step that keeps each move under about 0.1 Å. As bonds stretch, the electrons are solved again from spin-polarised starts, and a lower state is taken. A trial near the threshold then goes back to about where that state became the lower. The energy that it still gains is added to the outward motion of the kicked atoms and their ligands. A trial ends once the leading atom has turned back, or has come clear, with whatever it carries, by 2.5 Å more than the covalent radii's sum and at least 4 Å, or by 0.8 Å less once it's over the whole slab and pulled by under 0.2 eV/Å. One that does neither in 1.6 ps or 700 steps, or that nears the slab's next image, counts as not leaving. One that is clear counts as leaving if it has energy to spare. That is its kinetic energy along the normal, less the binding that remains and the numerical drift of the total energy, of which a hot molecule, or one with atoms that weren't kicked, is charged only its rise's share. The binding comes from the slab and the fragment calculated apart, each neutral and as it stands. Kicks are tried until one that takes it off and one that doesn't lie within 6%. That assumes that a stronger kick never does less, which can fail where the atom runs into others or can take them with it. Where that seemed likely, a weaker kick was tried too.", "limits": "This is one site and one direction, and counts only the first flight. What leaves is taken to be neutral, and the electrons stay in their lowest state that was found. Their total spin is free to change, which a real flight may be too quick for, and would then cost more. There are no vibrations, which would spread the threshold, and no spin–orbit coupling, which would lower it for a heavy open-shell atom. It isn't the ion energy at which sputtering begins, since an ion passes on only part of its energy, and that has to be turned outwards.", "check_against_measurements": "Three thresholds in r²SCAN were checked against electron-beam damage. A threshold's largest part is the energy to free an atom, which was checked by 24 elements' cohesive energies, without zero-point or spin–orbit terms. In r²SCAN those are a mean of 0.36 eV (6%) off, and the differences between elements 0.51 eV (25%), of which 94% have the right sign. The three thresholds meet the marks that were set beforehand, and those differences miss theirs, of 20%. Neither check has a surface of this sort, so it's unchecked.", "slab": "Hf₃₂H₂₄N₈O₆₄, over 106 Å². The slab was cut from the bulk crystal, with 4 trilayers, of which the lowest is held. NH₃ was split on it, at places that were sought with the learned potential PET-MAD and ranked in r²SCAN+rVV10. Its back has the same ending, which is held too. A search found a rearranged form of the unmodified surface that r²SCAN+rVV10 puts 0.52 eV a cell lower, which wasn't used. Its lattice is r²SCAN+rVV10's, from our DFT code. Its free atoms were relaxed in r²SCAN in VASP, to a largest force of 0.04 eV/Å.", "threshold_in_r²SCAN": {"eV": 8.19, "between_eV": [7.983, 8.422], "found": "where the spare energy vanishes, by interpolation", "the_O_leaves_just_above_it_as": "OH", "ratio_to_the_frozen_removal_energy": 1.22}, "the_kicked_atoms": {"about": "In r²SCAN, before the kick. Bonds are judged by distance, up to 1.25 times the covalent radii's sum, but none is counted between a compound's cations, and only one for an H on a non-metal. Bader's charges scatter by about 0.1 e between like atoms.", "kicked_mass_Da": 17.0, "depth_of_the_O_under_the_highest_atom_Å": 1.69, "bonds_to_the_rest_Å": {"O–Hf": [2.14, 2.16]}, "bonds_within_the_group_Å": {"O–H": [1.0]}, "Bader_charges_e": {"the_kicked_O": -1.37, "the_whole_group": -0.7, "mean_of_the_atoms_that_hold_it": {"Hf": 2.58}}, "the_slab's_gap_on_these_k_points_eV": 4.31}, "frozen_removal_energy": {"about": "The energy to take the kicked atoms far away with every atom frozen, theirs and the slab's, as single points on the r²SCAN structure. The slab and the free atoms are each neutral, and each the lowest that a few starting spins led to. The other methods start from r²SCAN's electronic states, and only rVV10 has long-range dispersion. Nothing relaxes, so it's more than a desorption energy.", "eV": {"r²SCAN": 6.69, "r²SCAN+rVV10": 6.82, "PBEsol": 6.92, "RPBE": 5.87, "HSE06": 6.5}, "the_methods": "agree that it costs energy", "spread_eV": 1.04, "spread_%_of_r²SCAN's": 15.6, "moments_in_r²SCAN_μB": {"free OH": 1, "the slab that is left": 1.0}}, "trials_in_r²SCAN": [{"kick_eV": 7.983, "outcome": "OH comes clear, but would fall back", "after_fs": 107, "steps_calculated": 86, "highest_rise_of_the_group's_centre_Å": 5.28, "kinetic_energy_along_the_normal_eV": 0.81, "binding_that_remains_eV": 0.93, "spare_eV": -0.27, "gained_by_changes_of_spin_state_eV": 0.02, "drift_of_the_total_energy_%_of_the_kick": 1.8}, {"kick_eV": 8.422, "outcome": "OH leaves", "after_fs": 83, "steps_calculated": 73, "highest_rise_of_the_group's_centre_Å": 4.83, "kinetic_energy_along_the_normal_eV": 1.38, "binding_that_remains_eV": 0.95, "spare_eV": 0.3, "gained_by_changes_of_spin_state_eV": 0.02, "drift_of_the_total_energy_%_of_the_kick": 1.6}, {"kick_eV": 9.66, "outcome": "OH leaves", "after_fs": 66, "steps_calculated": 67, "highest_rise_of_the_group's_centre_Å": 4.72, "kinetic_energy_along_the_normal_eV": 2.68, "binding_that_remains_eV": 0.74, "spare_eV": 1.82, "gained_by_changes_of_spin_state_eV": 0.04, "drift_of_the_total_energy_%_of_the_kick": 1.3}], "the_slowest_flight_that_left": {"about": "In r²SCAN, after the kick of 8.422 eV. The rise, the kinetic energy and the pull are along the normal, for the centre of mass of the kicked atoms with any ligands that hung on them, less any that have broken away. Their moment is that within the PAW spheres, which hold only part of it.", "columns": ["fs", "rise_Å", "kinetic_energy_eV", "the_cell's_potential_energy_eV", "pull_back_eV_per_Å", "moment_μB"], "rows": [[5.57, 0.54, 7.73, 0.7, 2.41, 0.0], [11.5, 1.06, 6.22, 2.07, 3.0, 0.0], [18.05, 1.58, 4.8, 3.29, 2.43, 0.0], [24.18, 2.01, 3.88, 4.23, 1.92, 0.0], [32.19, 2.51, 3.0, 5.11, 1.59, 0.0], [41.8, 3.03, 2.29, 5.59, 1.15, 0.0], [51.53, 3.5, 1.91, 5.85, 0.64, 0.33], [63.35, 4.03, 1.63, 6.05, 0.46, 0.36], [75.2, 4.53, 1.46, 6.25, 0.27, 0.38]], "hardest_pull_eV_per_Å": 3.01, "at_a_rise_of_Å": 0.98, "as_OH_comes_clear": {"angle_from_the_normal_deg": 18, "kinetic_energy_of_its_sideways_motion_eV": 0.14, "kinetic_energy_of_its_rotation_and_vibration_eV": 0.06, "kinetic_energy_of_the_slab_eV": 0.69, "largest_move_of_an_atom_of_the_slab_Å": 0.93}}, "tests_of_the_method": {"The frozen removal energy in r²SCAN on a shifted 2×2 mesh": {"eV": 6.7, "difference_eV": 0.02, "difference_%": 0.3}}, "structure": {"about": "In Å, with atoms counted from 0.", "cell": [[10.179, 0.0, 0.0], [0.0, 10.368, 0.0], [0.0, 0.0, 26.4]], "symbols": ["H", "H", "H", "H", "H", "H", "H", "H", "N", "N", "N", "N", "O", "O", "O", "O", "H", "H", "H", "H", "O", "O", "O", "O", "Hf", "Hf", "Hf", "Hf", "Hf", "Hf", "Hf", "Hf", "O", "O", "O", "O", "O", "O", "O", "O", "O", "O", "O", "O", "O", "O", "O", "O", "Hf", "Hf", "Hf", "Hf", "Hf", "Hf", "Hf", "Hf", "O", "O", "O", "O", "O", "O", "O", "O", "O", "O", "O", "O", "O", "O", "O", "O", "Hf", "Hf", "Hf", "Hf", "Hf", "Hf", "Hf", "Hf", "O", "O", "O", "O", "O", "O", "O", "O", "O", "O", "O", "O", "O", "O", "O", "O", "Hf", "Hf", "Hf", "Hf", "Hf", "Hf", "Hf", "Hf", "O", "O", "O", "O", "H", "H", "H", "H", "O", "O", "O", "O", "N", "N", "N", "N", "H", "H", "H", "H", "H", "H", "H", "H"], "positions": [[9.374, 1.047, 2.0], [4.287, 6.232, 2.0], [9.374, 6.232, 2.001], [4.284, 1.05, 2.001], [3.101, 7.232, 2.486], [8.188, 2.046, 2.488], [8.187, 7.23, 2.488], [3.098, 2.048, 2.49], [3.769, 6.544, 2.813], [8.857, 1.359, 2.814], [8.856, 6.543, 2.814], [3.767, 1.36, 2.815], [9.518, 9.146, 3.258], [4.428, 9.146, 3.258], [4.429, 3.962, 3.258], [9.518, 3.962, 3.258], [0.519, 5.203, 3.366], [5.608, 0.019, 3.366], [0.518, 0.019, 3.366], [5.607, 5.203, 3.37], [1.146, 5.924, 3.638], [1.145, 0.739, 3.639], [6.234, 0.739, 3.64], [6.234, 5.924, 3.642], [2.993, 4.974, 4.156], [8.082, 4.974, 4.157], [8.082, 10.158, 4.157], [2.992, 10.158, 4.157], [10.161, 2.412, 4.382], [5.071, 7.597, 4.382], [5.071, 2.412, 4.382], [10.16, 7.596, 4.382], [1.775, 3.385, 4.637], [1.775, 8.568, 4.637], [6.864, 8.569, 4.637], [6.864, 3.384, 4.637], [3.574, 6.424, 5.47], [8.664, 1.239, 5.47], [8.663, 6.423, 5.471], [3.574, 1.24, 5.471], [4.029, 9.087, 5.778], [4.03, 3.903, 5.778], [9.119, 9.086, 5.778], [9.119, 3.902, 5.778], [5.872, 1.689, 6.323], [0.783, 1.689, 6.323], [0.782, 6.873, 6.323], [5.871, 6.874, 6.324], [7.55, 2.776, 6.654], [2.46, 7.96, 6.653], [2.46, 2.776, 6.653], [7.55, 7.96, 6.654], [4.7, 5.41, 7.111], [9.79, 0.226, 7.111], [4.7, 0.226, 7.111], [9.79, 5.409, 7.111], [6.406, 4.295, 7.373], [1.316, 4.295, 7.373], [6.406, 9.479, 7.373], [1.316, 9.479, 7.373], [3.133, 6.518, 8.038], [8.222, 1.334, 8.038], [8.222, 6.518, 8.038], [3.133, 1.334, 8.038], [8.711, 9.026, 8.338], [3.621, 3.842, 8.338], [8.711, 3.842, 8.338], [3.621, 9.026, 8.338], [0.345, 0.876, 9.008], [5.434, 0.875, 9.008], [0.345, 6.059, 9.008], [5.434, 6.059, 9.008], [2.055, 4.948, 9.264], [2.055, 10.132, 9.264], [7.144, 10.132, 9.264], [7.144, 4.948, 9.264], [4.292, 2.403, 9.72], [9.382, 7.587, 9.72], [9.382, 2.403, 9.72], [4.292, 7.587, 9.72], [5.982, 3.47, 10.034], [0.892, 3.471, 10.034], [5.982, 8.655, 10.034], [0.892, 8.655, 10.034], [2.721, 6.457, 10.6], [2.721, 1.273, 10.6], [7.81, 6.457, 10.6], [7.81, 1.273, 10.6], [8.275, 9.121, 10.903], [3.185, 3.936, 10.903], [3.185, 9.121, 10.903], [8.275, 3.936, 10.903], [4.97, 6.996, 11.744], [4.97, 1.812, 11.745], [10.059, 1.812, 11.744], [10.059, 6.996, 11.744], [6.767, 2.763, 11.979], [6.766, 7.947, 11.979], [1.677, 2.763, 11.979], [1.677, 7.947, 11.979], [8.841, 0.216, 12.217], [3.752, 0.216, 12.217], [3.752, 5.4, 12.217], [8.841, 5.4, 12.217], [5.612, 4.451, 12.68], [5.612, 9.635, 12.68], [0.523, 9.635, 12.68], [0.523, 4.451, 12.68], [6.236, 5.171, 12.98], [1.146, 10.355, 12.979], [1.147, 5.171, 12.979], [6.236, 10.355, 12.979], [2.319, 6.416, 13.121], [7.409, 1.232, 13.121], [7.409, 6.416, 13.121], [2.319, 1.232, 13.121], [8.07, 9.016, 13.551], [2.981, 3.831, 13.551], [2.981, 9.015, 13.55], [8.071, 3.832, 13.551], [8.736, 8.319, 13.876], [3.648, 3.134, 13.876], [3.647, 8.318, 13.875], [8.737, 3.134, 13.876], [2.461, 4.137, 14.371], [7.55, 9.321, 14.37], [7.55, 4.137, 14.371], [2.461, 9.32, 14.37]], "held_atoms": [0, 1, 2, 3, 4, 5, 6, 7, 8, 9, 10, 11, 12, 13, 14, 15, 16, 17, 18, 19, 20, 21, 22, 23, 24, 25, 26, 27, 28, 29, 30, 31, 32, 33, 34, 35, 36, 37, 38, 39], "kicked_atoms": [104, 108], "direction_of_the_kick": [0, 0, 1], "moves_of_over_0.2_Å_by_the_end_of_the_trial_at_8.422_eV": {"O 80": [-0.15, 0.23, 0.23], "O 92": [0.11, -0.2, 0.01], "O 104": [-0.81, 0.18, 4.79], "H 108": [-1.7, -0.5, 5.43], "O 114": [0.17, 0.14, 0.04], "N 117": [0.22, -0.01, 0.12], "N 119": [-0.48, 0.14, 0.06], "H 121": [0.22, -0.05, -0.01], "H 123": [-0.77, 0.23, 0.47], "H 124": [0.37, -0.06, 0.22], "H 126": [-0.54, 0.53, -0.3]}}, "run_times": ["r²SCAN relaxation in VASP (128 atoms): 601 s on 32 vCPUs (AMD EPYC).", "single point in VASP (r²SCAN), 7 runs (126 to 128 atoms): 87 to 635 s each on 32 vCPUs (AMD EPYC).", "single points of a free atom or molecule in VASP, in several spin states (r²SCAN), 4 runs (2 atoms): 38 to 70 s each on 16 vCPUs (AMD EPYC, Intel Xeon).", "a leg of a r²SCAN trajectory in VASP, 8 runs (128 atoms): 1,256 to 4,934 s each on 32 vCPUs (AMD EPYC, Intel Xeon).", "single points in VASP (r²SCAN, r²SCAN+rVV10, PBEsol, RPBE), 2 runs (126 to 128 atoms): 183 to 365 s each on 32 vCPUs (AMD EPYC).", "single points of a free atom or molecule in VASP, in several spin states (r²SCAN, r²SCAN+rVV10, PBEsol, RPBE) (2 atoms): 135 s on 16 vCPUs (Intel Xeon).", "r²SCAN single point in VASP, with Bader's charges by critic2 (128 atoms): 119 s on 32 vCPUs (AMD EPYC).", "single points in VASP (r²SCAN, HSE06), 2 runs (126 to 128 atoms): 846 to 1,384 s each on 32 vCPUs (AMD EPYC, Intel Xeon).", "single points of a free atom or molecule in VASP, in several spin states (r²SCAN, HSE06) (2 atoms): 58 s on 16 vCPUs (AMD EPYC)."]}